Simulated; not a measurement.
{"material": "CoSi₂ on GaAs(001)", "family": "semiconductors under one contact", "design": {"semiconductor": "GaAs", "face": "(001)", "contact": "CoSi2"}, "name": "CoSi₂ on GaAs(001)", "semiconductor": "GaAs", "semiconductor_face": "(001)", "contact": "CoSi2", "contact_structure": "fluorite type", "contact_space_group": "Fm-3m", "spin": "none, so any magnetic order is left out", "terminating_element": null, "segregated_element": null, "method": "Periodic cells of alternating semiconductor and contact, each with two interfaces and its own orientation of the contact, which takes the strain. The learned potential PET-MAD chose each cell's endings and arrangement. Our DFT code then relaxed all but the semiconductor's middle in r²SCAN (PAW, 480 eV). A barrier joins r²SCAN's Fermi level to the bulk's HSE06 band edges through the electrostatic potential in that middle, with spin–orbit coupling in the valence edge. It and the interface energy are means of the cell's two interfaces. The interface energy is against the bulk semiconductor and the strained contact, whose strain energy is the learned potential's, at the chemical potentials given, and against the pure element for any added atoms. A relaxation has settled once its forces are under 0.12 eV/Å and the next step promises under 0.03 eV, or once they are under 0.35 eV/Å and two steps have gained under 0.03 eV.", "check_against_measurements": {"summary": "The calculated electron barriers were compared with 84 published values, for cleanly laid metals and a few silicides on 16 semiconductors, and their difference between two semiconductors under one contact was 0.42 eV off (root mean square), or 0.38 eV without two partly finished cases. Diamond, SiC, GaN and ZnO were then set aside, as their barriers had been 0.6 to 1.2 eV off in separate checks of changing the contact, and on the other eleven it was 0.30 eV off, against 0.58 eV for predicting none, with barriers that were 0.16 eV too low on average, and nearly 0.4 eV on ZnS, ZnTe and CdTe. The difference between two contacts on one III–V crystal was worse than predicting none, and so was that between two nitrides or other such compounds on Si or Ge. On Ge, counting a later comparison, six of the seven contacts that were calculated under 0.35 eV measure 0.49 to 0.60. The ordered alloys, InAs, GaSb, AlSb, AlP, BP, BAs, BeTe, CdSe, the polar faces of CdS, compound contacts on any of these but Si and Ge, hole barriers, interface energies and the effect of changing the face are unchecked.", "properties": {"electron barrier": {"bar": "missed, with an error in a change of 0.42 eV, against a bar of 0.40 and 1.50 for predicting no change, once two partly finished cases are counted", "least_change_taken_as_resolved": "0.45 eV"}}, "failed": {"a barrier's change between two contacts on one III–V crystal": "an error in a change of 0.22 eV, against a bar of 0.40 and 0.17 for predicting no change", "a barrier's change between two nitrides or other such compounds on Si or Ge": "an error in a change of 0.36 eV, against a bar of 0.40 and 0.26 for predicting no change"}}, "notes": ["arsenic's chemical potential is against its layers as r²SCAN relaxed them, which lie much further apart than in grey arsenic", "every interface is clean and at 0 K; the search lets the outer 3 to 4 Å of each crystal mix, which for a reactive metal can take up most or all of the contact, as that may be only 11 Å thick", "the search is short and can miss the lowest arrangement, and the barriers have no image lowering or band bending", "the k-mesh is shifted to leave out the zone's centre, so states at a band's very edge aren't sampled; a negative barrier means that the Fermi level lies in the band, and its size is rough", "VASP supplied the band edges' small steps from the k-mesh to the true extrema, and the spin–orbit shift"], "caution": "Some of these results are doubtful; see the notes after them.", "electron_barrier_eV": 0.64, "hole_barrier_eV": 0.59, "hse06_band_gap_eV": 1.23, "interface_energy_J_per_m2": 1.58, "values_are": "means over the cells", "cells_without_a_result": 0, "barrier_standard_error_eV": 0.07, "barrier_standard_error_is": "from the 0.14 eV by which such a contact's cells usually scatter", "chemical_potentials_against_the_elements_eV": {"Ga": -0.45, "As": -0.45, "Co": -0.62, "Si": -0.31}, "cells": [{"contact_face": "(110)", "contact_strains_percent": [6.7, 0.6], "area_angstrom2": 64.3, "formula": "As36Co24Ga32Si48", "electron_barrier_eV": 0.68, "hole_barrier_eV": 0.54, "interface_energy_J_per_m2": 1.51, "k_mesh": [6, 2, 1], "largest_force_eV_per_angstrom": 0.112, "relaxation_settled": true, "thickest_mixed_layer_angstrom": 0.0, "contact_atoms": 72, "contact_atoms_over_3.6_angstrom_from_the_semiconductors": 50, "structure_from_the_learned_potential": {"lattice_angstrom": [[4.01, 4.01, 0.0], [-8.019, 8.019, 0.0], [-0.011, -0.005, 39.025]], "species": ["Si", "Si", "Si", "Si", "Co", "Co", "Co", "Si", "Si", "Co", "Co", "Si", "Si", "Si", "Si", "Si", "Si", "Co", "As", "As", "As", "As", "Ga", "Ga", "Ga", "Ga", "As", "As", "As", "As", "Ga", "Ga", "Ga", "Ga", "As", "As", "As", "As", "Ga", "Ga", "Ga", "Ga", "As", "As", "As", "As", "Ga", "Ga", "Ga", "Ga", "As", "As", "As", "As", "Ga", "Ga", "Ga", "Ga", "As", "As", "As", "As", "Ga", "Ga", "Ga", "Ga", "As", "As", "As", "As", "Ga", "Ga", "Ga", "Ga", "As", "As", "As", "As", "Ga", "Ga", "Ga", "Ga", "As", "As", "As", "As", "Co", "Si", "Si", "Si", "Si", "Si", "Si", "Co", "Co", "Si", "Si", "Co", "Co", "Co", "Si", "Si", "Si", "Si", "Co", "Co", "Co", "Si", "Si", "Si", "Si", "Si", "Si", "Co", "Co", "Co", "Si", "Si", "Si", "Si", "Si", "Si", "Co", "Co", "Co", "Si", "Si", "Si", "Si", "Si", "Si", "Co", "Co", "Co", "Si", "Si", "Si", "Si", "Si", "Si"], "cartesian_positions_angstrom": [[-1.581, 3.732, -15.084], [-2.412, 8.28, -15.083], [0.301, 5.616, -15.079], [-4.292, 6.398, -15.077], [-1.996, 6.006, -15.024], [0.732, 3.319, -14.943], [-4.724, 8.692, -14.944], [-4.958, 11.019, -14.927], [0.967, 0.993, -14.927], [-1.316, 9.307, -13.392], [-2.674, 2.7, -13.392], [-3.105, 4.899, -13.374], [-0.884, 7.11, -13.373], [-3.557, 9.663, -13.283], [-0.432, 2.346, -13.283], [1.736, 4.461, -13.277], [-5.722, 7.548, -13.274], [-8.01, 8.007, -12.931], [0.209, 5.591, -11.517], [-4.216, 6.417, -11.515], [-4.065, 10.397, -11.172], [0.06, 1.611, -11.169], [-2.002, 6.013, -10.215], [2.0, 5.974, -9.889], [-6.009, 6.048, -9.883], [-6.013, 10.018, -9.791], [-2.012, 4.052, -8.626], [-1.995, 7.969, -8.621], [1.97, 4.01, -8.415], [-5.974, 8.01, -8.411], [-4.008, 4.007, -7.164], [-0.059, 4.028, -7.079], [-3.947, 7.997, -7.075], [-8.018, 8.018, -7.042], [-0.015, 2.018, -5.664], [-0.008, 6.038, -5.686], [-4.001, 5.985, -5.685], [-3.994, 10.007, -5.663], [-6.015, 6.015, -4.253], [2.005, 2.005, -4.253], [2.005, 6.015, -4.253], [-2.005, 6.015, -4.253], [-6.015, 8.019, -2.835], [2.005, 4.01, -2.835], [-2.005, 4.01, -2.835], [-2.005, 8.019, -2.835], [-4.01, 4.01, -1.418], [-4.01, 8.019, -1.418], [4.01, 4.01, -1.418], [0.0, 4.01, -1.418], [-4.01, 6.015, 0.0], [-4.01, 10.024, 0.0], [0.0, 2.005, 0.0], [0.0, 6.015, 0.0], [2.005, 6.015, 1.418], [-2.005, 6.015, 1.418], [-6.015, 6.015, 1.418], [2.005, 2.005, 1.418], [-2.005, 4.01, 2.835], [-2.005, 8.019, 2.835], [-6.015, 8.019, 2.835], [2.005, 4.01, 2.835], [4.01, 4.01, 4.253], [0.0, 4.01, 4.253], [0.0, 8.019, 4.253], [-4.01, 8.019, 4.253], [0.026, 1.996, 5.685], [0.013, 5.999, 5.663], [-4.026, 6.03, 5.664], [-4.036, 10.032, 5.686], [-2.006, 6.019, 7.044], [2.023, 5.957, 7.076], [-6.036, 6.076, 7.079], [-6.015, 10.027, 7.163], [-2.001, 3.972, 8.412], [-2.012, 8.058, 8.418], [2.048, 4.003, 8.621], [-6.061, 8.03, 8.623], [-4.009, 4.008, 9.794], [-0.04, 4.006, 9.885], [-3.976, 8.026, 9.893], [-0.003, 0.004, 10.208], [-3.625, 5.956, 11.172], [-0.387, 6.07, 11.174], [-0.409, 2.215, 11.518], [-3.596, 9.82, 11.52], [-2.006, 6.009, 12.935], [-1.547, 3.726, 13.277], [-2.469, 8.293, 13.278], [-4.364, 6.454, 13.285], [0.346, 5.562, 13.288], [-5.119, 10.918, 13.379], [-6.917, 9.121, 13.379], [-4.72, 8.697, 13.39], [0.704, 3.322, 13.398], [-3.009, 5.053, 14.928], [-1.006, 6.968, 14.929], [-2.691, 2.724, 14.944], [-1.327, 9.298, 14.945], [-4.012, 12.022, 15.028], [-3.622, 9.727, 15.08], [-0.397, 2.288, 15.08], [-5.749, 7.601, 15.084], [1.736, 4.421, 15.085], [-2.009, 6.009, 16.786], [-4.668, 8.664, 16.852], [0.649, 3.35, 16.851], [-5.065, 10.967, 16.856], [0.297, 5.673, 16.812], [-2.35, 8.309, 16.817], [-1.663, 3.709, 16.818], [-4.312, 6.345, 16.814], [-6.969, 9.069, 16.857], [-1.334, 9.342, 18.63], [-4.014, 12.021, 18.62], [1.326, 6.681, 18.629], [-0.399, 2.28, 18.624], [-3.047, 4.967, 18.606], [-5.739, 7.614, 18.624], [-0.966, 7.048, 18.607], [-3.616, 9.735, 18.625], [1.724, 4.4, 18.624], [-4.69, 8.686, 20.396], [0.671, 3.324, 20.396], [-2.009, 6.004, 20.403], [0.279, 5.61, 20.401], [-2.406, 8.289, 20.401], [-5.051, 10.982, 20.42], [-4.293, 6.402, 20.403], [-6.982, 9.048, 20.421], [-1.609, 3.722, 20.402], [-4.013, 12.018, 22.242], [1.349, 6.657, 22.172], [-1.356, 9.358, 22.173], [-3.062, 4.954, 22.171], [-5.721, 7.667, 22.21], [-0.338, 2.295, 22.213], [-3.675, 9.713, 22.213], [1.707, 4.342, 22.208], [-0.952, 7.055, 22.171]]}, "structure_relaxed_in_r2scan": {"lattice_angstrom": [[4.01, 4.01, 0.0], [-8.019, 8.019, 0.0], [-0.009, -0.001, 39.097]], "species": ["Si", "Si", "Si", "Si", "Co", "Co", "Co", "Si", "Si", "Co", "Co", "Si", "Si", "Si", "Si", "Si", "Si", "Co", "As", "As", "As", "As", "Ga", "Ga", "Ga", "Ga", "As", "As", "As", "As", "Ga", "Ga", "Ga", "Ga", "As", "As", "As", "As", "Ga", "Ga", "Ga", "Ga", "As", "As", "As", "As", "Ga", "Ga", "Ga", "Ga", "As", "As", "As", "As", "Ga", "Ga", "Ga", "Ga", "As", "As", "As", "As", "Ga", "Ga", "Ga", "Ga", "As", "As", "As", "As", "Ga", "Ga", "Ga", "Ga", "As", "As", "As", "As", "Ga", "Ga", "Ga", "Ga", "As", "As", "As", "As", "Co", "Si", "Si", "Si", "Si", "Si", "Si", "Co", "Co", "Si", "Si", "Co", "Co", "Co", "Si", "Si", "Si", "Si", "Co", "Co", "Co", "Si", "Si", "Si", "Si", "Si", "Si", "Co", "Co", "Co", "Si", "Si", "Si", "Si", "Si", "Si", "Co", "Co", "Co", "Si", "Si", "Si", "Si", "Si", "Si", "Co", "Co", "Co", "Si", "Si", "Si", "Si", "Si", "Si"], "cartesian_positions_angstrom": [[-1.614, 3.714, -15.068], [-2.382, 8.304, -15.068], [0.311, 5.64, -15.076], [-4.306, 6.379, -15.076], [-1.998, 6.009, -15.023], [0.716, 3.331, -14.94], [-4.712, 8.687, -14.94], [-4.955, 11.033, -14.915], [0.96, 0.985, -14.915], [-1.306, 9.323, -13.369], [-2.689, 2.694, -13.368], [-3.079, 4.905, -13.323], [-0.917, 7.113, -13.323], [-3.542, 9.68, -13.282], [-0.453, 2.338, -13.283], [1.719, 4.441, -13.232], [-5.714, 7.578, -13.23], [-8.013, 8.014, -12.918], [0.171, 5.567, -11.498], [-4.176, 6.451, -11.497], [-4.041, 10.374, -11.151], [0.039, 1.647, -11.15], [-2.002, 6.015, -10.155], [1.972, 5.987, -9.893], [-5.978, 6.041, -9.889], [-6.011, 10.023, -9.804], [-2.015, 4.047, -8.597], [-1.992, 7.98, -8.595], [1.971, 4.017, -8.417], [-5.977, 8.011, -8.416], [-4.008, 4.009, -7.146], [-0.049, 4.026, -7.074], [-3.958, 8.002, -7.073], [-8.018, 8.019, -7.047], [-0.015, 2.018, -5.661], [-0.008, 6.036, -5.679], [-4.002, 5.991, -5.679], [-3.995, 10.011, -5.66], [-6.015, 6.015, -4.253], [2.005, 2.005, -4.253], [2.005, 6.015, -4.253], [-2.005, 6.015, -4.253], [-6.015, 8.019, -2.835], [2.005, 4.01, -2.835], [-2.005, 4.01, -2.835], [-2.005, 8.019, -2.835], [-4.01, 4.01, -1.418], [-4.01, 8.019, -1.418], [4.01, 4.01, -1.418], [0.0, 4.01, -1.418], [-4.01, 6.015, 0.0], [-4.01, 10.024, 0.0], [0.0, 2.005, 0.0], [0.0, 6.015, 0.0], [2.005, 6.015, 1.418], [-2.005, 6.015, 1.418], [-6.015, 6.015, 1.418], [2.005, 2.005, 1.418], [-2.005, 4.01, 2.835], [-2.005, 8.019, 2.835], [-6.015, 8.019, 2.835], [2.005, 4.01, 2.835], [4.01, 4.01, 4.253], [0.0, 4.01, 4.253], [0.0, 8.019, 4.253], [-4.01, 8.019, 4.253], [0.022, 1.997, 5.677], [0.012, 5.999, 5.658], [-4.023, 6.029, 5.658], [-4.032, 10.032, 5.677], [-2.006, 6.014, 7.043], [2.021, 5.963, 7.069], [-6.032, 6.064, 7.07], [-6.015, 10.023, 7.142], [-1.998, 3.973, 8.41], [-2.014, 8.054, 8.41], [2.042, 3.997, 8.59], [-6.054, 8.03, 8.591], [-4.011, 4.007, 9.796], [-0.028, 3.972, 9.881], [-3.984, 8.053, 9.882], [-0.002, -0.002, 10.147], [-3.657, 5.978, 11.138], [-0.355, 6.046, 11.138], [-0.446, 2.17, 11.484], [-3.565, 9.854, 11.486], [-2.006, 6.01, 12.905], [-1.571, 3.712, 13.218], [-2.442, 8.307, 13.219], [-4.35, 6.469, 13.27], [0.338, 5.55, 13.27], [-5.115, 10.944, 13.309], [-6.917, 9.094, 13.31], [-4.706, 8.706, 13.352], [0.693, 3.312, 13.353], [-2.997, 5.056, 14.904], [-1.016, 6.962, 14.904], [-2.679, 2.708, 14.928], [-1.334, 9.31, 14.928], [-4.011, 12.024, 15.01], [-3.644, 9.713, 15.063], [-0.37, 2.304, 15.063], [-5.724, 7.632, 15.055], [1.712, 4.386, 15.056], [-2.007, 6.009, 16.768], [-4.669, 8.665, 16.851], [0.656, 3.353, 16.85], [-5.044, 10.991, 16.851], [0.317, 5.689, 16.797], [-2.341, 8.325, 16.796], [-1.672, 3.692, 16.796], [-4.33, 6.328, 16.797], [-6.988, 9.046, 16.851], [-1.336, 9.345, 18.643], [-4.011, 12.023, 18.675], [1.332, 6.682, 18.642], [-0.373, 2.3, 18.647], [-3.035, 4.981, 18.607], [-5.725, 7.637, 18.648], [-0.978, 7.036, 18.608], [-3.64, 9.718, 18.647], [1.711, 4.379, 18.648], [-4.685, 8.684, 20.448], [0.672, 3.333, 20.448], [-2.006, 6.008, 20.415], [0.298, 5.637, 20.442], [-2.383, 8.304, 20.441], [-5.039, 10.994, 20.481], [-4.312, 6.38, 20.442], [-6.993, 9.042, 20.481], [-1.63, 3.712, 20.441], [-4.011, 12.023, 22.32], [1.352, 6.666, 22.237], [-1.355, 9.36, 22.237], [-3.04, 4.974, 22.236], [-5.706, 7.676, 22.291], [-0.323, 2.316, 22.29], [-3.69, 9.701, 22.29], [1.693, 4.34, 22.291], [-0.972, 7.042, 22.236]]}}, {"contact_face": "(110)", "contact_strains_percent": [1.2, -4.6], "area_angstrom2": 96.5, "formula": "As48Co36Ga54Si70", "electron_barrier_eV": 0.67, "hole_barrier_eV": 0.55, "interface_energy_J_per_m2": 1.61, "k_mesh": [4, 4, 1], "largest_force_eV_per_angstrom": 0.071, "relaxation_settled": true, "thickest_mixed_layer_angstrom": 0.0, "contact_atoms": 106, "contact_atoms_over_3.6_angstrom_from_the_semiconductors": 75, "structure_from_the_learned_potential": {"lattice_angstrom": [[4.01, 8.019, 0.0], [-8.019, 8.019, 0.0], [4.234, -2.872, 38.378]], "species": ["Co", "Co", "Co", "Co", "Co", "Si", "Si", "Si", "Si", "Si", "Si", "Si", "Si", "Si", "Si", "Si", "Si", "Si", "Si", "Si", "Si", "Si", "Si", "Co", "Co", "Co", "Co", "Si", "Si", "Co", "Ga", "Ga", "Ga", "Ga", "Ga", "Ga", "As", "As", "As", "As", "As", "As", "Ga", "Ga", "Ga", "Ga", "Ga", "Ga", "As", "As", "As", "As", "As", "As", "Ga", "Ga", "Ga", "Ga", "Ga", "Ga", "As", "As", "As", "As", "As", "As", "Ga", "Ga", "Ga", "Ga", "Ga", "Ga", "As", "As", "As", "As", "As", "As", "Ga", "Ga", "Ga", "Ga", "Ga", "Ga", "As", "As", "As", "As", "As", "As", "Ga", "Ga", "Ga", "Ga", "Ga", "Ga", "As", "As", "As", "As", "As", "As", "Ga", "Ga", "Ga", "Ga", "Ga", "Ga", "As", "As", "As", "As", "As", "As", "Ga", "Ga", "Ga", "Ga", "Ga", "Ga", "As", "As", "As", "As", "As", "As", "Ga", "Ga", "Ga", "Ga", "Ga", "Ga", "Si", "Co", "Si", "Si", "Co", "Co", "Co", "Si", "Co", "Co", "Si", "Si", "Si", "Si", "Si", "Si", "Si", "Si", "Co", "Co", "Co", "Si", "Si", "Si", "Si", "Co", "Si", "Si", "Co", "Si", "Si", "Co", "Co", "Co", "Co", "Co", "Si", "Si", "Si", "Si", "Si", "Si", "Si", "Si", "Si", "Si", "Co", "Co", "Co", "Co", "Co", "Si", "Si", "Si", "Si", "Si", "Si", "Si", "Si", "Si", "Si", "Co", "Co", "Co", "Co", "Co", "Si", "Si", "Si", "Si", "Si", "Si", "Si", "Si", "Si", "Si"], "cartesian_positions_angstrom": [[-1.203, 12.396, -14.003], [1.199, 7.585, -13.985], [0.376, 1.179, -13.958], [-4.4, 10.783, -13.946], [-2.012, 5.982, -13.959], [2.167, 9.648, -13.975], [-2.177, 10.339, -13.96], [-2.971, 3.916, -13.965], [-1.042, 8.043, -13.953], [-4.242, 6.443, -13.935], [0.222, 5.521, -13.928], [1.378, 3.227, -13.917], [-5.397, 8.732, -13.92], [-3.432, 12.862, -13.889], [3.432, 7.113, -13.889], [1.727, 6.473, -12.115], [-1.722, 13.491, -12.118], [-7.075, 8.051, -12.115], [-4.958, 11.938, -12.103], [-2.607, 7.154, -12.107], [-1.414, 4.817, -12.108], [-0.574, 11.238, -12.102], [0.571, 8.753, -12.099], [-2.367, 2.727, -12.066], [-1.647, 9.237, -12.056], [-4.852, 7.568, -12.014], [0.835, 4.38, -12.007], [-3.904, 9.66, -11.98], [-0.116, 2.296, -11.98], [-4.007, 13.999, -11.843], [-6.019, 10.049, -10.294], [-2.042, 10.051, -9.943], [2.036, 9.982, -9.937], [-2.009, 5.998, -9.929], [-2.584, 14.036, -9.864], [2.586, 6.004, -9.855], [-6.014, 8.072, -8.618], [-6.014, 11.983, -8.594], [-2.061, 12.022, -8.51], [2.068, 8.014, -8.504], [-1.976, 8.013, -8.503], [-2.025, 3.995, -8.494], [-4.029, 7.987, -7.125], [0.018, 4.038, -7.11], [-7.963, 8.069, -7.076], [-4.055, 11.976, -7.071], [0.028, 8.013, -7.084], [-0.027, 12.024, -7.082], [0.01, 2.04, -5.669], [0.012, 6.018, -5.672], [0.0, 10.019, -5.674], [-4.023, 6.007, -5.677], [-4.019, 9.98, -5.671], [-4.008, 14.032, -5.695], [-6.015, 6.015, -4.253], [-6.015, 10.024, -4.253], [2.005, 6.015, -4.253], [-2.005, 2.005, -4.253], [-2.005, 6.015, -4.253], [-2.005, 10.024, -4.253], [-6.015, 8.019, -2.835], [2.005, 4.01, -2.835], [2.005, 8.019, -2.835], [-2.005, 4.01, -2.835], [-2.005, 8.019, -2.835], [-2.005, 12.029, -2.835], [-4.01, 4.01, -1.418], [-4.01, 8.019, -1.418], [-4.01, 12.029, -1.418], [0.0, 0.0, -1.418], [0.0, 4.01, -1.418], [0.0, 8.019, -1.418], [-4.01, 6.015, 0.0], [-4.01, 10.024, 0.0], [-4.01, 14.034, 0.0], [0.0, 2.005, 0.0], [0.0, 6.015, 0.0], [0.0, 10.024, 0.0], [-2.005, 2.005, 1.418], [-2.005, 6.015, 1.418], [-2.005, 10.024, 1.418], [-6.015, 6.015, 1.418], [-6.015, 10.024, 1.418], [2.005, 6.015, 1.418], [-2.005, 4.01, 2.835], [-2.005, 8.019, 2.835], [-2.005, 12.029, 2.835], [-6.015, 8.019, 2.835], [2.005, 4.01, 2.835], [2.005, 8.019, 2.835], [0.0, 0.0, 4.253], [0.0, 4.01, 4.253], [0.0, 8.019, 4.253], [-4.01, 4.01, 4.253], [-4.01, 8.019, 4.253], [-4.01, 12.029, 4.253], [0.009, 2.008, 5.677], [-0.015, 6.011, 5.667], [0.012, 10.027, 5.669], [-4.021, 6.009, 5.672], [-3.994, 10.031, 5.675], [-4.026, 14.03, 5.673], [1.98, 6.017, 7.087], [-2.022, 14.032, 7.087], [-2.017, 6.005, 7.09], [-5.997, 10.028, 7.091], [-1.981, 10.026, 7.094], [-2.0, 2.025, 7.095], [1.989, 8.033, 8.491], [-2.013, 8.006, 8.496], [-5.997, 8.017, 8.5], [1.972, 4.014, 8.523], [-1.974, 12.031, 8.524], [-2.014, 4.021, 8.554], [-0.006, 0.022, 9.873], [-4.011, 12.026, 9.878], [-0.016, 8.011, 9.903], [-3.994, 7.971, 9.937], [-0.019, 4.016, 9.992], [-4.005, 4.101, 10.008], [-3.808, 14.054, 11.255], [-4.216, 10.008, 11.286], [-0.171, 10.041, 11.341], [0.139, 6.036, 11.392], [-0.163, 1.963, 11.412], [-3.802, 6.071, 11.531], [2.262, 6.077, 12.688], [-2.254, 9.955, 12.713], [1.764, 9.614, 12.757], [-5.88, 6.498, 12.792], [-6.201, 9.584, 12.806], [-1.632, 6.239, 13.117], [-0.855, 8.556, 14.579], [-6.112, 7.998, 14.65], [-2.068, 11.839, 14.88], [1.619, 4.209, 14.879], [-0.665, 4.631, 14.873], [1.431, 8.682, 14.903], [2.586, 6.318, 14.938], [-3.191, 13.961, 14.949], [-2.738, 9.687, 14.963], [-0.014, 10.883, 14.986], [3.711, 8.256, 14.952], [-3.888, 7.639, 14.971], [-5.048, 10.027, 14.972], [-2.914, 4.954, 14.982], [0.386, 6.558, 15.008], [-1.716, 2.749, 15.017], [-5.621, 6.858, 16.728], [-6.758, 9.109, 16.74], [-0.162, 7.897, 16.774], [-3.42, 6.297, 16.757], [-1.007, 1.462, 16.773], [-4.835, 13.182, 16.825], [0.009, 3.52, 16.795], [-1.197, 5.82, 16.799], [-0.407, 12.243, 16.851], [-5.764, 11.129, 16.816], [-2.378, 8.372, 16.848], [-3.502, 10.745, 16.86], [-2.588, 12.832, 16.864], [2.067, 7.406, 16.896], [0.763, 9.957, 16.922], [-2.966, 9.532, 18.733], [2.603, 6.306, 18.758], [0.207, 11.123, 18.749], [-6.189, 7.952, 18.649], [-0.6, 4.697, 18.689], [1.638, 4.255, 18.719], [-0.754, 9.046, 18.727], [-3.181, 13.933, 18.756], [-1.561, 2.642, 18.709], [-3.961, 7.477, 18.701], [-2.83, 5.165, 18.71], [-5.197, 9.988, 18.723], [0.374, 6.748, 18.721], [-2.017, 11.614, 18.747], [3.61, 8.36, 18.715], [-2.582, 12.746, 20.631], [-0.985, 1.504, 20.595], [-3.399, 6.318, 20.604], [-5.799, 11.129, 20.616], [-0.193, 7.91, 20.616], [2.037, 7.474, 20.632], [-0.354, 12.279, 20.657], [-6.77, 9.08, 20.591], [-1.169, 5.854, 20.621], [-3.564, 10.687, 20.639], [-2.418, 8.374, 20.641], [-4.814, 13.174, 20.638], [0.794, 9.966, 20.653], [-5.621, 6.791, 20.588], [-0.01, 3.563, 20.623], [-6.199, 7.929, 22.492], [-0.595, 4.715, 22.55], [-2.986, 9.524, 22.561], [2.623, 6.314, 22.523], [0.221, 11.124, 22.581], [-1.56, 2.659, 22.496], [-3.971, 7.474, 22.511], [1.64, 4.264, 22.512], [-0.756, 9.064, 22.528], [-3.167, 13.9, 22.511], [-2.005, 11.576, 22.512], [3.606, 8.364, 22.491], [-2.822, 5.173, 22.52], [-5.218, 9.979, 22.511], [0.395, 6.762, 22.521]]}, "structure_relaxed_in_r2scan": {"lattice_angstrom": [[4.01, 8.019, 0.0], [-8.019, 8.019, 0.0], [4.236, -2.866, 38.391]], "species": ["Co", "Co", "Co", "Co", "Co", "Si", "Si", "Si", "Si", "Si", "Si", "Si", "Si", "Si", "Si", "Si", "Si", "Si", "Si", "Si", "Si", "Si", "Si", "Co", "Co", "Co", "Co", "Si", "Si", "Co", "Ga", "Ga", "Ga", "Ga", "Ga", "Ga", "As", "As", "As", "As", "As", "As", "Ga", "Ga", "Ga", "Ga", "Ga", "Ga", "As", "As", "As", "As", "As", "As", "Ga", "Ga", "Ga", "Ga", "Ga", "Ga", "As", "As", "As", "As", "As", "As", "Ga", "Ga", "Ga", "Ga", "Ga", "Ga", "As", "As", "As", "As", "As", "As", "Ga", "Ga", "Ga", "Ga", "Ga", "Ga", "As", "As", "As", "As", "As", "As", "Ga", "Ga", "Ga", "Ga", "Ga", "Ga", "As", "As", "As", "As", "As", "As", "Ga", "Ga", "Ga", "Ga", "Ga", "Ga", "As", "As", "As", "As", "As", "As", "Ga", "Ga", "Ga", "Ga", "Ga", "Ga", "As", "As", "As", "As", "As", "As", "Ga", "Ga", "Ga", "Ga", "Ga", "Ga", "Si", "Co", "Si", "Si", "Co", "Co", "Co", "Si", "Co", "Co", "Si", "Si", "Si", "Si", "Si", "Si", "Si", "Si", "Co", "Co", "Co", "Si", "Si", "Si", "Si", "Co", "Si", "Si", "Co", "Si", "Si", "Co", "Co", "Co", "Co", "Co", "Si", "Si", "Si", "Si", "Si", "Si", "Si", "Si", "Si", "Si", "Co", "Co", "Co", "Co", "Co", "Si", "Si", "Si", "Si", "Si", "Si", "Si", "Si", "Si", "Si", "Co", "Co", "Co", "Co", "Co", "Si", "Si", "Si", "Si", "Si", "Si", "Si", "Si", "Si", "Si"], "cartesian_positions_angstrom": [[-1.199, 12.389, -13.978], [1.193, 7.592, -13.972], [0.392, 1.174, -13.957], [-4.412, 10.79, -13.957], [-2.012, 5.986, -13.953], [2.18, 9.642, -13.988], [-2.19, 10.347, -13.987], [-2.966, 3.918, -13.979], [-1.049, 8.046, -13.967], [-4.242, 6.435, -13.93], [0.221, 5.531, -13.925], [1.366, 3.23, -13.93], [-5.387, 8.729, -13.929], [-3.435, 12.858, -13.896], [3.43, 7.123, -13.892], [1.717, 6.474, -12.112], [-1.726, 13.504, -12.118], [-7.074, 8.053, -12.116], [-4.961, 11.93, -12.111], [-2.598, 7.163, -12.105], [-1.42, 4.811, -12.11], [-0.543, 11.229, -12.106], [0.543, 8.763, -12.106], [-2.357, 2.727, -12.071], [-1.658, 9.251, -12.072], [-4.858, 7.562, -11.998], [0.84, 4.392, -11.997], [-3.926, 9.657, -12.004], [-0.096, 2.298, -12.001], [-4.013, 14.0, -11.826], [-6.026, 10.03, -10.291], [-2.015, 10.002, -9.94], [2.007, 10.032, -9.93], [-2.015, 6.01, -9.913], [-2.603, 14.011, -9.829], [2.616, 6.03, -9.818], [-6.008, 8.07, -8.601], [-6.024, 11.979, -8.592], [-2.063, 11.995, -8.496], [2.064, 8.044, -8.491], [-1.986, 8.004, -8.457], [-2.024, 4.019, -8.457], [-4.04, 7.984, -7.102], [0.028, 4.044, -7.099], [-7.958, 8.075, -7.073], [-4.068, 11.97, -7.074], [0.04, 8.015, -7.072], [-0.042, 12.028, -7.073], [0.01, 2.045, -5.658], [0.012, 6.023, -5.662], [0.0, 10.022, -5.668], [-4.023, 6.004, -5.664], [-4.02, 9.982, -5.658], [-4.009, 14.032, -5.692], [-6.015, 6.015, -4.253], [-6.015, 10.024, -4.253], [2.005, 6.015, -4.253], [-2.005, 2.005, -4.253], [-2.005, 6.015, -4.253], [-2.005, 10.024, -4.253], [-6.015, 8.019, -2.835], [2.005, 4.01, -2.835], [2.005, 8.019, -2.835], [-2.005, 4.01, -2.835], [-2.005, 8.019, -2.835], [-2.005, 12.029, -2.835], [-4.01, 4.01, -1.418], [-4.01, 8.019, -1.418], [-4.01, 12.029, -1.418], [0.0, 0.0, -1.418], [0.0, 4.01, -1.418], [0.0, 8.019, -1.418], [-4.01, 6.015, 0.0], [-4.01, 10.024, 0.0], [-4.01, 14.034, 0.0], [0.0, 2.005, 0.0], [0.0, 6.015, 0.0], [0.0, 10.024, 0.0], [-2.005, 2.005, 1.418], [-2.005, 6.015, 1.418], [-2.005, 10.024, 1.418], [-6.015, 6.015, 1.418], [-6.015, 10.024, 1.418], [2.005, 6.015, 1.418], [-2.005, 4.01, 2.835], [-2.005, 8.019, 2.835], [-2.005, 12.029, 2.835], [-6.015, 8.019, 2.835], [2.005, 4.01, 2.835], [2.005, 8.019, 2.835], [0.0, 0.0, 4.253], [0.0, 4.01, 4.253], [0.0, 8.019, 4.253], [-4.01, 4.01, 4.253], [-4.01, 8.019, 4.253], [-4.01, 12.029, 4.253], [0.012, 2.005, 5.672], [-0.028, 6.01, 5.66], [0.014, 10.025, 5.662], [-4.033, 6.008, 5.67], [-3.992, 10.026, 5.666], [-4.04, 14.03, 5.667], [1.964, 6.015, 7.075], [-2.041, 14.026, 7.076], [-2.027, 5.984, 7.08], [-5.99, 10.006, 7.078], [-1.983, 10.016, 7.076], [-1.997, 2.019, 7.08], [1.986, 8.032, 8.474], [-2.014, 7.992, 8.469], [-6.008, 8.0, 8.492], [1.976, 4.0, 8.48], [-2.002, 12.017, 8.492], [-2.026, 4.0, 8.54], [-0.02, 0.02, 9.872], [-4.029, 12.007, 9.861], [-0.025, 8.039, 9.877], [-3.987, 7.953, 9.912], [-0.002, 3.972, 9.936], [-4.041, 4.058, 9.966], [-3.792, 14.034, 11.225], [-4.267, 9.981, 11.238], [-0.246, 10.033, 11.33], [0.218, 6.024, 11.285], [-0.183, 1.966, 11.398], [-3.82, 6.006, 11.481], [2.298, 6.015, 12.692], [-2.348, 9.88, 12.707], [1.708, 9.686, 12.74], [-5.879, 6.464, 12.795], [-6.229, 9.478, 12.763], [-1.63, 5.725, 12.854], [-0.802, 9.044, 14.972], [-6.134, 7.955, 14.657], [-1.984, 11.665, 14.893], [1.586, 4.238, 14.876], [-0.68, 4.784, 14.844], [1.444, 8.736, 14.862], [2.596, 6.318, 14.94], [-3.169, 13.878, 14.935], [-2.929, 9.53, 14.899], [0.238, 11.07, 14.978], [3.713, 8.236, 14.972], [-3.919, 7.502, 14.98], [-5.16, 10.056, 14.943], [-2.91, 5.157, 15.038], [0.395, 6.691, 15.006], [-1.555, 2.799, 15.025], [-5.634, 6.804, 16.747], [-6.73, 9.086, 16.743], [-0.12, 7.934, 16.836], [-3.407, 6.342, 16.874], [-0.97, 1.48, 16.764], [-4.828, 13.174, 16.825], [0.0, 3.58, 16.812], [-1.18, 5.895, 16.834], [-0.376, 12.283, 16.859], [-5.797, 11.143, 16.812], [-2.388, 8.373, 16.849], [-3.534, 10.693, 16.81], [-2.589, 12.755, 16.821], [2.091, 7.428, 16.897], [0.807, 10.003, 16.912], [-2.968, 9.544, 18.738], [2.641, 6.303, 18.768], [0.224, 11.143, 18.769], [-6.192, 7.943, 18.66], [-0.591, 4.709, 18.718], [1.649, 4.271, 18.73], [-0.747, 9.08, 18.752], [-3.15, 13.908, 18.72], [-1.542, 2.658, 18.722], [-3.968, 7.511, 18.751], [-2.816, 5.169, 18.751], [-5.208, 9.987, 18.72], [0.404, 6.749, 18.756], [-2.012, 11.596, 18.735], [3.616, 8.365, 18.716], [-2.571, 12.751, 20.624], [-0.98, 1.506, 20.605], [-3.382, 6.339, 20.632], [-5.799, 11.128, 20.625], [-0.185, 7.918, 20.635], [2.043, 7.491, 20.634], [-0.349, 12.305, 20.67], [-6.766, 9.084, 20.592], [-1.156, 5.868, 20.646], [-3.562, 10.705, 20.637], [-2.409, 8.384, 20.653], [-4.8, 13.152, 20.641], [0.796, 9.967, 20.663], [-5.615, 6.777, 20.597], [-0.005, 3.556, 20.637], [-6.184, 7.933, 22.49], [-0.595, 4.701, 22.559], [-2.979, 9.55, 22.562], [2.623, 6.319, 22.511], [0.226, 11.136, 22.586], [-1.553, 2.649, 22.516], [-3.959, 7.498, 22.54], [1.644, 4.269, 22.529], [-0.748, 9.08, 22.537], [-3.162, 13.91, 22.522], [-2.006, 11.592, 22.524], [3.614, 8.365, 22.511], [-2.819, 5.178, 22.538], [-5.216, 9.983, 22.531], [0.393, 6.751, 22.538]]}}, {"contact_face": "(100)", "contact_strains_percent": [-4.6, -4.6], "area_angstrom2": 64.3, "formula": "As27Co25Ga28Si40", "electron_barrier_eV": 0.72, "hole_barrier_eV": 0.51, "interface_energy_J_per_m2": 1.75, "rough_electron_barriers_at_the_semiconductors_upper_and_lower_faces_from_the_field_in_its_middle_eV": [0.66, 0.78], "depth_of_the_deepest_atom_whose_bonding_differs_from_the_bulks_angstrom": 4.6, "k_mesh": [4, 4, 1], "largest_force_eV_per_angstrom": 0.088, "relaxation_settled": true, "thickest_mixed_layer_angstrom": 0.0, "contact_atoms": 65, "contact_atoms_over_3.6_angstrom_from_the_semiconductors": 35, "structure_from_the_learned_potential": {"lattice_angstrom": [[8.019, 0.0, 0.0], [0.0, 8.019, 0.0], [0.454, 3.956, 31.463]], "species": ["Co", "Co", "Co", "Co", "Co", "Si", "Si", "Si", "Si", "Si", "Si", "Si", "Si", "Si", "Si", "Co", "Co", "Co", "Co", "Co", "As", "As", "As", "Ga", "Ga", "Ga", "Ga", "Ga", "As", "As", "As", "As", "Ga", "Ga", "Ga", "Ga", "As", "As", "As", "As", "Ga", "Ga", "Ga", "Ga", "As", "As", "As", "As", "Ga", "Ga", "Ga", "Ga", "As", "As", "As", "As", "Ga", "Ga", "Ga", "Ga", "As", "As", "As", "As", "Ga", "Ga", "Ga", "Ga", "As", "As", "As", "As", "Ga", "Ga", "Ga", "Co", "Co", "Co", "Co", "Co", "Si", "Si", "Si", "Si", "Si", "Si", "Si", "Si", "Si", "Si", "Co", "Co", "Co", "Co", "Co", "Si", "Si", "Si", "Si", "Si", "Si", "Si", "Si", "Si", "Si", "Co", "Co", "Co", "Co", "Co", "Si", "Si", "Si", "Si", "Si", "Si", "Si", "Si", "Si", "Si"], "cartesian_positions_angstrom": [[2.125, 0.006, -12.511], [6.865, 6.339, -12.244], [5.42, 1.74, -12.215], [0.423, 3.322, -12.212], [3.823, 4.752, -12.266], [2.97, 6.459, -11.15], [1.273, 1.584, -11.115], [0.55, 7.202, -11.105], [3.701, 0.844, -11.113], [6.135, 0.026, -10.858], [2.126, 4.018, -10.845], [5.307, 5.641, -10.707], [4.528, 3.193, -10.666], [6.979, 2.467, -10.588], [7.753, 4.9, -10.579], [7.978, 0.634, -9.514], [2.741, 2.116, -9.538], [1.591, 5.956, -9.525], [4.244, 7.341, -9.46], [6.087, 4.128, -9.238], [2.07, 0.076, -8.432], [5.963, 0.397, -8.247], [2.077, 3.961, -8.293], [4.283, 5.264, -8.074], [4.849, 2.634, -7.959], [7.673, 4.07, -7.414], [8.015, 8.072, -6.875], [3.922, 7.824, -6.721], [4.02, 5.711, -5.601], [4.039, 1.995, -5.682], [8.002, 5.95, -5.713], [8.013, 2.159, -5.677], [6.015, 2.005, -4.253], [6.015, 6.015, -4.253], [2.005, 2.005, -4.253], [2.005, 6.015, -4.253], [6.015, 4.01, -2.835], [6.015, 0.0, -2.835], [2.005, 4.01, -2.835], [2.005, 0.0, -2.835], [0.0, 0.0, -1.418], [0.0, 4.01, -1.418], [4.01, 0.0, -1.418], [4.01, 4.01, -1.418], [0.0, 2.005, 0.0], [0.0, 6.015, 0.0], [4.01, 2.005, 0.0], [4.01, 6.015, 0.0], [2.005, 6.015, 1.418], [2.005, 2.005, 1.418], [6.015, 6.015, 1.418], [6.015, 2.005, 1.418], [2.005, 0.0, 2.835], [2.005, 4.01, 2.835], [6.015, 0.0, 2.835], [6.015, 4.01, 2.835], [4.01, 4.01, 4.253], [4.01, 0.0, 4.253], [8.019, 4.01, 4.253], [8.019, 0.0, 4.253], [3.961, 5.994, 5.655], [4.05, 2.037, 5.75], [7.906, 6.012, 5.654], [8.118, 1.997, 5.66], [1.913, 5.878, 6.982], [6.156, 2.138, 7.071], [5.9, 5.936, 7.136], [2.028, 1.987, 7.21], [6.103, 0.042, 8.352], [2.23, 7.833, 8.608], [1.682, 4.037, 8.582], [6.228, 4.013, 8.755], [3.835, 4.708, 9.451], [0.106, 7.013, 9.476], [4.313, 0.974, 9.873], [0.078, 4.703, 10.316], [3.449, 6.767, 10.607], [1.979, 1.297, 10.678], [6.396, 0.107, 10.731], [5.024, 3.069, 10.742], [1.745, 5.6, 11.659], [1.0, 3.125, 11.728], [7.331, 6.347, 11.879], [4.168, 4.851, 11.988], [0.188, 0.726, 12.031], [6.649, 3.976, 12.013], [3.364, 2.414, 12.15], [4.981, 7.252, 12.203], [5.826, 1.628, 12.277], [2.595, -0.05, 12.295], [2.397, 4.12, 13.369], [0.965, 6.945, 13.401], [5.799, 5.578, 13.421], [7.592, 2.439, 13.439], [4.177, 0.85, 13.61], [0.983, 3.178, 15.024], [5.864, 1.634, 14.886], [2.563, -0.084, 14.866], [7.373, 6.351, 14.925], [4.157, 4.814, 14.82], [5.002, 7.196, 14.9], [1.741, 5.56, 15.047], [6.614, 3.991, 14.812], [3.357, 2.453, 14.912], [0.223, 0.716, 14.772], [1.788, 1.496, 16.301], [6.642, 0.001, 16.234], [3.381, 6.398, 16.327], [0.088, 4.752, 16.385], [5.032, 3.252, 16.287], [6.58, 3.984, 17.872], [3.426, 2.332, 17.657], [0.168, 0.767, 17.71], [5.029, 7.2, 17.66], [1.733, 5.627, 17.719], [2.583, -0.04, 17.821], [7.389, 6.424, 17.709], [4.243, 4.83, 17.733], [0.929, 3.116, 17.703], [5.799, 1.576, 17.656]]}, "structure_relaxed_in_r2scan": {"lattice_angstrom": [[8.019, 0.0, 0.0], [0.0, 8.019, 0.0], [0.442, 3.977, 31.481]], "species": ["Co", "Co", "Co", "Co", "Co", "Si", "Si", "Si", "Si", "Si", "Si", "Si", "Si", "Si", "Si", "Co", "Co", "Co", "Co", "Co", "As", "As", "As", "Ga", "Ga", "Ga", "Ga", "Ga", "As", "As", "As", "As", "Ga", "Ga", "Ga", "Ga", "As", "As", "As", "As", "Ga", "Ga", "Ga", "Ga", "As", "As", "As", "As", "Ga", "Ga", "Ga", "Ga", "As", "As", "As", "As", "Ga", "Ga", "Ga", "Ga", "As", "As", "As", "As", "Ga", "Ga", "Ga", "Ga", "As", "As", "As", "As", "Ga", "Ga", "Ga", "Co", "Co", "Co", "Co", "Co", "Si", "Si", "Si", "Si", "Si", "Si", "Si", "Si", "Si", "Si", "Co", "Co", "Co", "Co", "Co", "Si", "Si", "Si", "Si", "Si", "Si", "Si", "Si", "Si", "Si", "Co", "Co", "Co", "Co", "Co", "Si", "Si", "Si", "Si", "Si", "Si", "Si", "Si", "Si", "Si"], "cartesian_positions_angstrom": [[2.111, 0.004, -12.494], [6.88, 6.202, -12.215], [5.4, 1.696, -12.234], [0.435, 3.438, -12.208], [3.944, 4.781, -12.26], [3.019, 6.467, -11.161], [1.27, 1.619, -11.168], [0.561, 7.192, -11.078], [3.692, 0.834, -11.103], [6.142, -0.005, -10.884], [2.182, 4.044, -10.868], [5.328, 5.63, -10.611], [4.538, 3.162, -10.698], [6.97, 2.474, -10.713], [7.806, 4.896, -10.476], [7.944, 0.721, -9.587], [2.717, 2.136, -9.563], [1.656, 5.94, -9.528], [4.292, 7.344, -9.481], [6.114, 4.047, -9.244], [2.057, 0.084, -8.47], [5.962, 0.43, -8.257], [2.098, 3.964, -8.271], [4.31, 5.279, -8.116], [4.731, 2.644, -7.994], [7.677, 4.054, -7.413], [8.027, 8.069, -6.908], [3.874, 7.869, -6.716], [4.019, 5.742, -5.624], [4.032, 2.042, -5.67], [8.001, 5.942, -5.719], [8.02, 2.146, -5.683], [6.015, 2.005, -4.253], [6.015, 6.015, -4.253], [2.005, 2.005, -4.253], [2.005, 6.015, -4.253], [6.015, 4.01, -2.835], [6.015, 0.0, -2.835], [2.005, 4.01, -2.835], [2.005, 0.0, -2.835], [0.0, 0.0, -1.418], [0.0, 4.01, -1.418], [4.01, 0.0, -1.418], [4.01, 4.01, -1.418], [0.0, 2.005, 0.0], [0.0, 6.015, 0.0], [4.01, 2.005, 0.0], [4.01, 6.015, 0.0], [2.005, 6.015, 1.418], [2.005, 2.005, 1.418], [6.015, 6.015, 1.418], [6.015, 2.005, 1.418], [2.005, 0.0, 2.835], [2.005, 4.01, 2.835], [6.015, 0.0, 2.835], [6.015, 4.01, 2.835], [4.01, 4.01, 4.253], [4.01, 0.0, 4.253], [8.019, 4.01, 4.253], [8.019, 0.0, 4.253], [3.972, 6.002, 5.658], [4.051, 2.031, 5.739], [7.895, 6.01, 5.652], [8.105, 1.993, 5.664], [1.911, 5.903, 6.966], [6.139, 2.147, 7.096], [5.904, 5.913, 7.168], [2.034, 1.993, 7.203], [6.126, 0.033, 8.362], [2.227, 7.844, 8.614], [1.677, 4.052, 8.531], [6.232, 4.003, 8.787], [3.809, 4.676, 9.459], [0.109, 7.038, 9.501], [4.34, 0.946, 9.927], [0.105, 4.712, 10.313], [3.435, 6.743, 10.634], [1.999, 1.292, 10.668], [6.436, 0.138, 10.778], [4.993, 3.089, 10.768], [1.733, 5.607, 11.651], [0.981, 3.098, 11.653], [7.341, 6.35, 11.891], [4.13, 4.859, 12.017], [0.215, 0.718, 12.056], [6.65, 3.999, 11.994], [3.346, 2.422, 12.169], [4.989, 7.259, 12.2], [5.841, 1.658, 12.292], [2.622, -0.034, 12.307], [2.294, 4.109, 13.353], [0.991, 6.938, 13.392], [5.789, 5.567, 13.421], [7.65, 2.49, 13.435], [4.193, 0.868, 13.619], [0.982, 3.198, 15.079], [5.891, 1.639, 14.882], [2.574, -0.065, 14.893], [7.376, 6.349, 14.897], [4.143, 4.813, 14.836], [5.005, 7.192, 14.896], [1.745, 5.582, 15.062], [6.618, 4.008, 14.855], [3.353, 2.481, 14.908], [0.245, 0.719, 14.778], [1.812, 1.538, 16.303], [6.646, -0.019, 16.218], [3.382, 6.404, 16.332], [0.114, 4.785, 16.416], [5.027, 3.242, 16.284], [6.581, 3.964, 17.869], [3.44, 2.355, 17.677], [0.189, 0.772, 17.617], [5.032, 7.196, 17.654], [1.738, 5.67, 17.745], [2.635, -0.002, 17.813], [7.39, 6.433, 17.758], [4.233, 4.827, 17.725], [0.923, 3.126, 17.731], [5.805, 1.576, 17.59]]}}, {"contact_face": "(100)", "contact_strains_percent": [6.7, 6.7], "area_angstrom2": 64.3, "formula": "As28Co24Ga27Si40", "electron_barrier_eV": 0.48, "hole_barrier_eV": 0.75, "interface_energy_J_per_m2": 1.45, "rough_electron_barriers_at_the_semiconductors_upper_and_lower_faces_from_the_field_in_its_middle_eV": [0.61, 0.35], "depth_of_the_deepest_atom_whose_bonding_differs_from_the_bulks_angstrom": 4.2, "k_mesh": [4, 4, 1], "largest_force_eV_per_angstrom": 0.041, "relaxation_settled": true, "thickest_mixed_layer_angstrom": 0.0, "contact_atoms": 64, "contact_atoms_over_3.6_angstrom_from_the_semiconductors": 45, "structure_from_the_learned_potential": {"lattice_angstrom": [[8.019, 0.0, 0.0], [0.0, 8.019, 0.0], [4.003, -3.992, 32.576]], "species": ["Co", "Co", "Co", "Co", "Si", "Si", "Si", "Si", "Si", "Si", "Si", "Si", "Co", "Co", "Co", "Co", "Ga", "Ga", "As", "As", "As", "As", "Ga", "Ga", "Ga", "Ga", "As", "As", "As", "As", "Ga", "Ga", "Ga", "Ga", "As", "As", "As", "As", "Ga", "Ga", "Ga", "Ga", "As", "As", "As", "As", "Ga", "Ga", "Ga", "Ga", "As", "As", "As", "As", "Ga", "Ga", "Ga", "Ga", "As", "As", "As", "As", "Ga", "Ga", "Ga", "Ga", "Ga", "As", "As", "As", "As", "Co", "Co", "Co", "Co", "Si", "Si", "Si", "Si", "Si", "Si", "Si", "Si", "Co", "Co", "Co", "Co", "Si", "Si", "Si", "Si", "Si", "Si", "Si", "Si", "Co", "Co", "Co", "Co", "Si", "Si", "Si", "Si", "Si", "Si", "Si", "Si", "Co", "Co", "Co", "Co", "Si", "Si", "Si", "Si", "Si", "Si", "Si", "Si"], "cartesian_positions_angstrom": [[0.019, 4.016, -12.622], [4.029, 3.995, -12.621], [0.019, 8.005, -12.621], [4.029, 0.006, -12.622], [4.025, 2.001, -11.398], [0.015, 6.011, -11.399], [2.027, 4.0, -11.354], [6.037, 4.002, -11.354], [6.037, 8.009, -11.354], [2.027, 8.011, -11.353], [0.017, 2.003, -11.31], [4.027, 6.013, -11.311], [6.012, 1.995, -10.12], [2.002, 6.004, -10.12], [2.039, 1.994, -10.117], [6.049, 6.004, -10.117], [4.028, 2.0, -8.895], [0.019, 6.01, -8.896], [6.015, 4.006, -8.678], [6.015, 8.012, -8.678], [2.006, -0.004, -8.678], [2.006, 4.002, -8.678], [8.015, 0.082, -7.121], [4.006, 4.092, -7.121], [4.005, 7.928, -7.122], [8.015, 3.919, -7.122], [4.01, 6.011, -5.653], [4.01, 2.0, -5.722], [8.02, 6.01, -5.721], [8.02, 2.001, -5.653], [6.015, 2.005, -4.253], [6.015, 6.015, -4.253], [2.005, 2.005, -4.253], [2.005, 6.015, -4.253], [6.015, 4.01, -2.835], [6.015, 0.0, -2.835], [2.005, 4.01, -2.835], [2.005, 0.0, -2.835], [0.0, 0.0, -1.418], [0.0, 4.01, -1.418], [4.01, 0.0, -1.418], [4.01, 4.01, -1.418], [0.0, 2.005, 0.0], [0.0, 6.015, 0.0], [4.01, 2.005, 0.0], [4.01, 6.015, 0.0], [2.005, 6.015, 1.418], [2.005, 2.005, 1.418], [6.015, 6.015, 1.418], [6.015, 2.005, 1.418], [2.005, 0.0, 2.835], [2.005, 4.01, 2.835], [6.015, 0.0, 2.835], [6.015, 4.01, 2.835], [4.01, 4.01, 4.253], [4.01, 0.0, 4.253], [8.019, 4.01, 4.253], [8.019, 0.0, 4.253], [4.011, 6.014, 5.586], [4.01, 2.005, 5.693], [8.018, 6.014, 5.741], [8.018, 2.003, 5.675], [1.985, 2.011, 7.108], [6.033, 2.007, 7.113], [5.861, 6.013, 7.094], [2.159, 6.019, 7.089], [0.004, 6.031, 8.656], [5.936, 0.016, 8.594], [2.073, 0.022, 8.591], [2.073, 3.999, 8.592], [5.934, 3.995, 8.594], [8.013, 4.068, 9.936], [8.011, 7.989, 9.943], [4.002, 4.026, 10.004], [4.0, 8.007, 10.005], [0.004, 2.02, 11.122], [4.016, 2.008, 11.147], [4.017, 6.018, 11.175], [0.004, 6.027, 11.206], [6.038, 4.016, 11.18], [1.972, 4.015, 11.18], [1.972, 0.028, 11.18], [6.035, 0.028, 11.181], [2.002, 6.028, 12.435], [6.025, 6.028, 12.438], [2.013, 2.019, 12.433], [6.01, 2.019, 12.434], [0.004, 2.019, 13.663], [0.006, 6.029, 13.691], [4.014, 2.018, 13.67], [4.015, 6.028, 13.68], [6.023, 4.022, 13.693], [6.022, 0.018, 13.693], [2.016, 4.021, 13.693], [2.015, 0.017, 13.693], [4.016, 0.01, 14.942], [4.016, 4.021, 14.942], [0.006, 0.013, 14.94], [0.007, 4.021, 14.94], [6.024, 0.014, 16.199], [6.024, 4.022, 16.199], [2.014, 0.014, 16.199], [2.014, 4.023, 16.199], [4.02, 2.017, 16.189], [4.02, 6.026, 16.202], [0.01, 2.018, 16.198], [0.011, 6.027, 16.198], [2.014, 6.026, 17.454], [2.011, 2.016, 17.453], [6.021, 6.026, 17.454], [6.024, 2.016, 17.453], [4.02, 6.029, 18.734], [4.02, 2.02, 18.698], [0.01, 6.03, 18.701], [0.01, 2.019, 18.732], [2.018, 0.013, 18.706], [2.02, 4.021, 18.706], [6.029, 0.012, 18.706], [6.028, 4.022, 18.706]]}, "structure_relaxed_in_r2scan": {"lattice_angstrom": [[8.019, 0.0, 0.0], [0.0, 8.019, 0.0], [4.004, -3.994, 32.565]], "species": ["Co", "Co", "Co", "Co", "Si", "Si", "Si", "Si", "Si", "Si", "Si", "Si", "Co", "Co", "Co", "Co", "Ga", "Ga", "As", "As", "As", "As", "Ga", "Ga", "Ga", "Ga", "As", "As", "As", "As", "Ga", "Ga", "Ga", "Ga", "As", "As", "As", "As", "Ga", "Ga", "Ga", "Ga", "As", "As", "As", "As", "Ga", "Ga", "Ga", "Ga", "As", "As", "As", "As", "Ga", "Ga", "Ga", "Ga", "As", "As", "As", "As", "Ga", "Ga", "Ga", "Ga", "Ga", "As", "As", "As", "As", "Co", "Co", "Co", "Co", "Si", "Si", "Si", "Si", "Si", "Si", "Si", "Si", "Co", "Co", "Co", "Co", "Si", "Si", "Si", "Si", "Si", "Si", "Si", "Si", "Co", "Co", "Co", "Co", "Si", "Si", "Si", "Si", "Si", "Si", "Si", "Si", "Co", "Co", "Co", "Co", "Si", "Si", "Si", "Si", "Si", "Si", "Si", "Si"], "cartesian_positions_angstrom": [[0.016, 4.009, -12.624], [4.026, 4.003, -12.616], [0.016, 8.012, -12.624], [4.026, -0.0, -12.617], [4.024, 2.001, -11.438], [0.014, 6.011, -11.441], [2.018, 4.005, -11.372], [6.034, 4.004, -11.372], [6.033, 8.015, -11.372], [2.018, 8.014, -11.372], [0.014, 2.002, -11.366], [4.023, 6.012, -11.363], [6.018, 1.998, -10.116], [2.007, 6.008, -10.117], [2.026, 1.998, -10.114], [6.037, 6.008, -10.116], [4.023, 1.999, -8.911], [0.013, 6.009, -8.914], [6.018, 4.006, -8.69], [6.018, 8.012, -8.69], [2.01, -0.005, -8.69], [2.01, 4.004, -8.69], [8.02, 0.094, -7.135], [4.011, 4.103, -7.134], [4.011, 7.919, -7.132], [8.02, 3.909, -7.134], [4.011, 6.011, -5.647], [4.01, 2.002, -5.712], [8.02, 6.011, -5.713], [8.02, 2.001, -5.648], [6.015, 2.005, -4.253], [6.015, 6.015, -4.253], [2.005, 2.005, -4.253], [2.005, 6.015, -4.253], [6.015, 4.01, -2.835], [6.015, 0.0, -2.835], [2.005, 4.01, -2.835], [2.005, 0.0, -2.835], [0.0, 0.0, -1.418], [0.0, 4.01, -1.418], [4.01, 0.0, -1.418], [4.01, 4.01, -1.418], [0.0, 2.005, 0.0], [0.0, 6.015, 0.0], [4.01, 2.005, 0.0], [4.01, 6.015, 0.0], [2.005, 6.015, 1.418], [2.005, 2.005, 1.418], [6.015, 6.015, 1.418], [6.015, 2.005, 1.418], [2.005, 0.0, 2.835], [2.005, 4.01, 2.835], [6.015, 0.0, 2.835], [6.015, 4.01, 2.835], [4.01, 4.01, 4.253], [4.01, 0.0, 4.253], [8.019, 4.01, 4.253], [8.019, 0.0, 4.253], [4.01, 6.015, 5.598], [4.009, 2.006, 5.7], [8.019, 6.015, 5.712], [8.018, 2.005, 5.678], [1.977, 2.008, 7.138], [6.04, 2.007, 7.138], [5.872, 6.015, 7.11], [2.147, 6.016, 7.109], [0.001, 6.024, 8.718], [5.936, 0.012, 8.603], [2.079, 0.014, 8.603], [2.078, 4.003, 8.604], [5.938, 4.002, 8.604], [8.018, 4.046, 9.944], [8.018, 8.001, 9.944], [4.008, 4.035, 10.026], [4.008, 8.0, 10.027], [0.0, 2.015, 11.148], [4.01, 2.01, 11.137], [4.011, 6.018, 11.176], [-0.002, 6.024, 11.25], [6.035, 4.012, 11.198], [1.983, 4.01, 11.197], [1.982, 0.02, 11.197], [6.035, 0.02, 11.198], [1.989, 6.024, 12.461], [6.028, 6.025, 12.464], [2.003, 2.015, 12.452], [6.017, 2.016, 12.452], [-0.0, 2.019, 13.67], [0.0, 6.029, 13.706], [4.009, 2.017, 13.666], [4.007, 6.026, 13.677], [6.02, 4.016, 13.695], [6.02, 0.012, 13.695], [2.012, 4.017, 13.695], [2.011, 0.011, 13.695], [4.015, 0.01, 14.941], [4.015, 4.023, 14.942], [0.006, 0.018, 14.943], [0.006, 4.019, 14.942], [6.017, 0.017, 16.191], [6.018, 4.02, 16.191], [2.01, 0.017, 16.191], [2.01, 4.02, 16.191], [4.021, 2.016, 16.168], [4.021, 6.026, 16.179], [0.011, 2.018, 16.185], [0.011, 6.027, 16.187], [2.018, 6.029, 17.431], [2.014, 2.019, 17.434], [6.023, 6.029, 17.431], [6.027, 2.019, 17.434], [4.02, 6.025, 18.702], [4.019, 2.015, 18.671], [0.01, 6.026, 18.677], [0.01, 2.016, 18.706], [2.013, 0.013, 18.69], [2.013, 4.024, 18.69], [6.027, 0.013, 18.69], [6.027, 4.024, 18.69]]}}], "notes_on_the_results": {"notes": ["in cell 1 the two interfaces together are rich in the semiconductor's anions, as the search could choose among a face's endings and add atoms; a real contact with fewer to draw on could have another barrier", "the chemical potentials given are in the middle of the range that the two crystals allow; the search could add or remove atoms at those, as if from a reservoir, and the interface energy includes what that gained; had the two crystals been their only source, with pure elements left over, the same cells would give about 1.9 J/m², or less if those elements reacted in turn", "the calculated gap is 0.2 to 0.4 eV narrower than the measured one"]}, "run_times": ["structure search with the learned potential PET-MAD, 5 runs (119 to 208 atoms): 408 to 997 s each on 16 vCPUs (AMD EPYC, Intel Xeon).", "r²SCAN relaxation in our DFT code, 4 runs (119 to 208 atoms): 144 to 680 s each on 16 vCPUs (AMD EPYC, Intel Xeon).", "r²SCAN single point in our DFT code (140 atoms): 975 s on 16 vCPUs (Intel Xeon).", "r²SCAN single point in our DFT code (208 atoms): 400 s on 60 vCPUs (AMD EPYC).", "r²SCAN single point in our DFT code, 2 runs (119 to 120 atoms): 193 to 413 s each on 16 vCPUs (AMD EPYC, Intel Xeon)."]}